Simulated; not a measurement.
{"formula": "TbCd", "space_group": "Pm-3m", "property": "optical response and colour of a metal", "method": {"name": "r²SCAN", "program": "our DFT code", "known_error": "In our tests on 21 metals, its reflectance near 633 nm missed the measured one by 4 percentage points in the median, but by 19 to 28 in copper, TiN and AuAl₂, and in an earlier test by 38 in VN."}, "notes": ["The spectrum is that of independent particles, without local fields or spin–orbit coupling. The free electrons' damping isn't calculated, but taken as 0.1 eV. The transitions between bands are smeared by 0.1 eV, and their lifetimes, which would smooth peaks and dips, are left out.", "A reflectance is a flat surface's at normal incidence, and the colour is that of its mirror reflection in daylight. They and ε are means over polarisations. The film is free-standing and has that mean ε, and the sunlight is AM1.5G. The sphere is far smaller than the wavelength, and a value for a range is a mean over photon energy. The dip is the lowest clear local minimum from 390 to 750 nm, and its place is only rough.", "These are the figures of the magnetic order that is given, and can change much with that order. The plasma energy and colour can be far off if the moments are false. The 4f electrons of Tb are held in the core, so every transition from or to them is missing.", "The lowest plasmon is taken as the first energy at which ε₁ rises through zero with an ε₂ under 2, or under 5 if that zero is sharp. The strongest peak of energy loss can lie far higher. Over 8 eV ε₁ often grazes zero, so the plasmon can be many eV wide, and another zero could have counted. Its energy hasn't been tested against measurement.", "The remaining notes are on the crystal's structure and ground state.", "Tb is calculated as trivalent, with its 4f electrons held in the core, so their moment and levels are left out. Its PAW file is pslibrary's, regenerated with an added f projector that was set by agreement with VASP."], "caution": "The crystal's structure or ground state is in some doubt; see the notes after the results.", "structure": {"cell": {"a": 3.738}, "sites": [["Tb", "1a", 0, 0, 0], ["Cd", "1b", 0.5, 0.5, 0.5]], "relaxed_in": "r²SCAN", "starting_structure": "a measured one from the Crystallography Open Database"}, "values": {"unscreened_plasma_energy_of_free_electrons_eV": 4.06, "lowest_plasmon_eV": 12.35, "interband_onset_eV": null, "reflectance_percent": {"450 nm": 47, "550 nm": 48, "633 nm": 50, "650 nm": 51}, "permittivity_at_633_nm": {"ε1": 0.33, "ε2": 17}, "dip_in_reflectance": {"wavelength_nm": 400, "reflectance_percent": 43}, "interband_ε2": {"0.5 eV": 11, "0.75 eV": 12, "1 eV": 18, "1.25 eV": 23, "1.5 eV": 19, "2 eV": 16, "3 eV": 11, "5 eV": 3.8}, "colour_CIELAB": {"L*": 75, "a*": 1, "b*": 2, "C*": 2}, "sunlight_absorbed_by_an_opaque_piece_percent": 48, "daylight_through_a_10_nm_film_percent": 29, "absorption_of_a_small_sphere_in_water_um2_per_um3": {"400 to 700 nm": 18, "700 to 1350 nm": 6.2}, "mean_interband_ε2_from_800_to_2500_nm": 17}, "ground_state": {"method": "r²SCAN", "program": "our DFT code", "energy_above_hull_meV_per_atom": 0, "magnetic_order_without_4f_moments": "ferromagnetic", "kind_of_order_is_decided_in_this_method": false}, "notes_on_the_results": {"notes": ["The mean ε₁ first rises through zero at 0.83 eV, but with an ε₂ of 16 that is too damped to count as a plasmon. The lowest zero that is sharp, or has little loss, is the plasmon at 12.35 eV.", "Up to 8 eV, the mean ε₂ of the transitions between bands has local peaks of 23 at 1.3 eV, 15 at 3.3 eV and 8.2 at 6.4 eV. It is already over 1 at 0.3 eV, the lowest energy that is looked at, so no onset is given. A clear window, in which it stays under 1 just above the plasmon, is looked for only where the plasmon lies under 5 eV.", "Between 0.5 and 5 eV, a small sphere of it in water absorbs with its most prominent peak at 4.88 eV, where its cross-section for each volume is 119 μm² per μm³ and ε is −2.2 + 3.9i. The sphere's plasmon needs ε₁ near −3.5 and a small ε₂.", "The remaining notes are on the crystal's structure and ground state.", "DFT often gives a metal weak moments, outside its 4f shells, that the real one lacks, so this one's may not be real."]}, "run_times": {"this_property": ["Our DFT code, r²SCAN single point with independent-particle optics (2 atoms, 4,394 k-points, 21 empty bands, spin-polarised): 94 s on 4 vCPUs (AMD EPYC)."]}}